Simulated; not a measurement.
{"formula": "La2Pd4InAl", "space_group": "P-3m1", "property": "plasma frequency and Fermi velocity", "method": {"name": "r²SCAN", "program": "The DFT code and BoltzTraP2 26.3.1", "known_error": "In our tests on 28 metals, its plasma frequencies missed the measured ones by 13% in the median and were mostly too high, most of all in the magnets Fe and FeSn, at 1.7 and 2.6 times the measured."}, "notes": ["BoltzTraP2 interpolated the bands from 1100 irreducible k-points. The sums over the Fermi surface are at 300 K, without spin–orbit coupling. The plasma frequency is Drude's, unscreened. All electrons are taken to have one mean free path λ, which isn't calculated. Correlations that make electrons heavier are left out."], "structure": {"cell": {"a": 4.542, "c": 9.626}, "sites": [["La", "2d", "1/3", "2/3", 0.2527], ["Pd", "2d", "1/3", "2/3", 0.5645], ["Pd", "2d", "1/3", "2/3", 0.9235], ["In", "1a", 0, 0, 0], ["Al", "1b", 0, 0, 0.5]], "relaxed_in": "r²SCAN", "starting_structure": "a calculated one from the Open Quantum Materials Database"}, "values": {"plasma_frequency_eV": 4.71, "rms_fermi_velocity_1e5_m_per_s": 6.19, "resistivity_times_mean_free_path_1e-16_ohm_m2": 14.5, "lowest_plasma_frequency_eV": 3.24, "highest_plasma_frequency_eV": 5.29, "resistivity_times_mean_free_path_along_best_axis_1e-16_ohm_m2": 11.9, "resistivity_times_mean_free_path_along_worst_axis_1e-16_ohm_m2": 25.8}, "ground_state": {"method": "r²SCAN", "program": "dft", "energy_above_hull_meV_per_atom": 39, "magnetic_order": "none"}, "notes_on_the_results": {"notes": ["The plasma frequency is 5.29 eV in the ab plane and 3.24 along c, with a root mean square of 4.71. On their own k-mesh, these sums have 0.47 states per eV and atom at the Fermi level.", "The resistivity times λ is 11.9 × 10⁻¹⁶ Ω m² in the ab plane and 25.8 along c, with a harmonic mean of 14.5."]}, "run_times": {"this_property": ["r²SCAN single point with band energies (8 atoms, 300 k-points, bands at 58 k-points): 16 s on 4 vCPUs (AMD EPYC).", "r²SCAN single point with band energies, 6 runs (8 atoms, 300 k-points): from 7 s (bands at 320 k-points) to 23 s (bands at 1,100 k-points) on 16 vCPUs (AMD EPYC), summing to 74 s.", "BoltzTraP2, band interpolation and Boltzmann transport, 4 runs (8 atoms, 6 bands): from 6 s (396 irreducible k-points) to 12 s (1,100 irreducible k-points) on 4 vCPUs (AMD EPYC), summing to 32 s.", "Together these used 23 vCPU-minutes."]}}